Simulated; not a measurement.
{"formula": "C11H12N2O3S", "space_group": "P-1", "property": "effective masses", "method": {"name": "r²SCAN+rVV10 without spin–orbit coupling or phonons, as the bare bands' conductivity masses, averaged over each edge's carriers at 300 K", "program": "The DFT code and BoltzTraP2 26.3.1"}, "notes": ["A carrier's mass is the harmonic mean over directions.", "The distance to the next band is the least at one k-point, among the states within 0.1 eV of the edge.", "A density-of-states mass gives the effective density of states at 300 K, and can lie under the conductivity mass where a band isn't parabolic.", "Values are capped at 50 mₑ. A heavier mass is only rough, and the interpolation's noise can make it far too light.", "Coordinates of k are in the reciprocal axes of the conventional cell.", "The remaining notes are on the crystal's structure and ground state.", "In a crystal of molecules, the gap in r²SCAN+rVV10 was typically 35 to 45% narrower than by G₀W₀ in our tests."], "caution": "Some of these results are doubtful; see the notes after them.", "structure": {"cell": {"a": 6.931, "b": 8.055, "c": 10.58, "alpha": 87.19, "beta": 76.15, "gamma": 71.47}, "sites": [["C", "2i", 0.1203, 0.482, 0.1239], ["C", "2i", 0.1766, 0.0574, 0.8309], ["C", "2i", 0.173, 0.1141, 0.705], ["C", "2i", 0.198, 0.883, 0.8596], ["C", "2i", 0.1909, 0.9967, 0.6079], ["C", "2i", 0.2185, 0.7648, 0.7626], ["C", "2i", 0.2157, 0.8209, 0.6358], ["C", "2i", 0.2408, 0.6893, 0.5352], ["C", "2i", 0.2988, 0.3966, 0.1903], ["C", "2i", 0.3092, 0.2111, 0.2286], ["C", "2i", 0.343, 0.6398, 0.2949], ["H", "2i", -0.0305, 0.5061, 0.1932], ["H", "2i", 0.1358, 0.6057, 0.0842], ["H", "2i", 0.1301, 0.3969, 0.0443], ["H", "2i", 0.1673, 0.1474, 0.9066], ["H", "2i", 0.1583, 0.2494, 0.6812], ["H", "2i", 0.2044, 0.8389, 0.9576], ["H", "2i", 0.1851, 0.0448, 0.5112], ["H", "2i", 0.2428, 0.6276, 0.7831], ["H", "2i", 0.232, 0.4563, 0.3948], ["H", "2i", 0.3539, 0.8432, 0.3931], ["H", "2i", 0.3545, -0.011, 0.1515], ["H", "2i", 0.4458, 0.3886, 0.1197], ["O", "2i", 0.2051, 0.55, 0.5616], ["O", "2i", 0.3016, 0.1584, 0.3386], ["O", "2i", 0.3301, 0.1137, 0.126], ["N", "2i", 0.2856, 0.4968, 0.3039], ["N", "2i", 0.3112, 0.7332, 0.4081], ["S", "2i", 0.4557, 0.7114, 0.1526]], "relaxed_in": "r²SCAN+rVV10", "starting_structure": "a measured one from the Crystallography Open Database"}, "values": {"electron_mass_mₑ": 18, "electron_masses_by_direction_mₑ": {"at 9° from [110]": 9.5, "at 29° from [1−10]": 24, "at 15° from [01−1]": "over 50"}, "electron_density_of_states_mass_mₑ": 13, "effective_density_of_conduction_states_at_300_K_per_cm3": 1.2e+21, "conduction_bottom_at": "zone-boundary point k = (0, 0.5, 0)", "distance_to_the_next_conduction_band_eV": 0.0, "hole_mass_mₑ": 13, "hole_masses_by_direction_mₑ": {"along b": 4.7, "at 3° from c": "over 50", "normal to the bc plane": "over 50"}, "hole_density_of_states_mass_mₑ": 15, "effective_density_of_valence_states_at_300_K_per_cm3": 1.4e+21, "valence_top_at": "zone-boundary point k = (0.5, 0, 0)", "distance_to_the_next_valence_band_eV": 0.0}, "ground_state": {"method": "r²SCAN+rVV10", "program": "dft", "energy_above_hull_meV_per_atom": 168, "magnetic_order": "none"}, "notes_on_the_results": {"notes": ["Electrons, whose edge lies at the zone-boundary point k = (0, 0.5, 0): 9.52 mₑ at 9° from [110], 24.1 at 29° from [1−10] and 50 at 15° from [01−1], with a harmonic mean of 18.0. Their density-of-states mass, with all bands and valleys, is 13.3 mₑ. At the edge's own wavevector, the next band lies 0.20 eV higher. Among the states within 0.1 eV of the edge, that vertical distance falls to zero.", "Holes, whose edge lies at the zone-boundary point k = (0.5, 0, 0): 4.68 mₑ along b, 56 at 3° from c and 470 normal to the bc plane, with a harmonic mean of 12.8. Their density-of-states mass, with all bands and valleys, is 14.7 mₑ. At the edge's own wavevector, the next band lies 0.02 eV lower. Among the states within 0.1 eV of the edge, that vertical distance falls to zero.", "HSE06 puts the valence top at Γ, so the holes' masses may differ from these.", "The remaining notes are on the crystal's structure and ground state.", "Its volume ends 8% smaller than in the measured structure from which it began. The calculation leaves out thermal and zero-point expansion."], "on_the_method": {"known_error": "We have no test on crystals of molecules or on bands as narrow as its electrons' and holes', whose masses depend strongly on the functional, and whose real carriers often hop as small polarons."}}, "run_times": {"this_property": ["r²SCAN+rVV10 single point with band energies, 5 runs (58 atoms, 18 k-points): from 12 s (bands at 2 k-points) to 63 s (bands at 320 k-points) on 16 vCPUs, summing to 3.2 min.", "BoltzTraP2, band interpolation and Boltzmann transport (58 atoms, 6 bands, 325 irreducible k-points): 3 s on 4 vCPUs (AMD EPYC).", "Together these used 51 vCPU-minutes."]}}